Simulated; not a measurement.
{"formula": "CuSbS2", "space_group": "Pnma", "property": "relaxed structure and ground state", "method": {"name": "optB86b-vdW", "program": "VASP 6.6.1", "in_general": "The crystal is relaxed with density functional theory in VASP, a plane-wave PAW code, using optB86b-vdW, a nonlocal van der Waals functional, with spin. DFT starts from a learned potential's guess (PET-MAD or PET-OMat) where that lies near the starting structure, and from the starting structure too where the guess goes far. A few collinear magnetic orders are tried wherever a moment survives, and the relaxation keeps the starting symmetry unless such an order lowers it. All this is at 0 K, for perfectly ordered crystals, without zero-point energy, spin–orbit coupling or a Hubbard U. VASP gives the energies, forces and stresses, and our own optimiser moves the atoms and the cell, with the stress corrected for the finite cutoff."}, "values": {"volume_Å3_per_atom": 20.74, "density_g_per_cm3": 4.99, "formation_energy_eV_per_atom": -0.294, "band_gap_eV": 0.73, "least_direct_gap_eV": 0.91, "magnetic_order": "none"}, "structure": {"cell": {"a": 6.077, "b": 3.801, "c": 14.363}, "sites": [["Cu", "4c", 0.2478, 0.25, 0.1725], ["Sb", "4c", 0.2749, 0.25, 0.9395], ["S", "4c", 0.1237, 0.25, 0.3229], ["S", "4c", 0.3755, 0.25, 0.5968]], "relaxed_in": "optB86b-vdW", "starting_structure": "a measured one from the Crystallography Open Database", "before_relaxation": {"space_group": "Pnma", "cell": {"a": 6.016, "b": 3.797, "c": 14.499}, "sites": [["Cu", "4c", 0.2463, 0.25, 0.1721], ["Sb", "4c", 0.2755, 0.25, 0.9364], ["S", "4c", 0.131, 0.25, 0.3213], ["S", "4c", 0.376, 0.25, 0.596]]}}, "measured": ["Measured at an unlisted temperature: a = 6.016 Å, b = 3.797 Å and c = 14.499 Å (Razmara et al., Mineralogical Magazine, 1997; COD 9009503). The relaxed volume is 0.2% larger. In the measured cell, the relaxed fractional coordinates put every atom within 0.05 Å of its measured place."], "notes_on_the_results": {"notes": ["Relaxed CuSbS₂: space group Pnma, 16 atoms in the primitive cell, 20.74 Å³ per atom, 4.99 g/cm³", "Neighbours: Cu has 4 S (2 at 2.29 and 2 at 2.31 Å) [CuS₄ tetrahedron]. Sb has 5 S (1 at 2.48, 2 at 2.61 and 2 at 3.09 Å) [1 more S at 3.69 Å]. S1 has 2 Cu at 2.29 Å (111° apart) and 2 Sb at 2.61 Å. S2 has 2 Cu at 2.31 Å and 3 Sb (1 at 2.48 and 2 at 3.09 Å). The shortest Cu–Sb distance is 3.35 Å, Sb–Sb 3.76 Å and Cu–Cu 3.77 Å.", "The strongest bonds, judged by their lengths, form layers, and the shortest contact between those is Sb–S at 3.09 Å. The longer bonds between the layers would make it count as three-dimensional if all were about 0.1 Å shorter, so calling it layered says little about how firmly the layers hold.", "Formation energy: −0.294 eV per atom, from fcc Cu (space group Fm-3m), rhombohedral Sb (space group R-3m) and orthorhombic S₈ (space group Fddd).", "Magnetism: no moments survive from a start with parallel spins.", "Band gap (optB86b-vdW): 0.73 eV, indirect, from Γ to a point near k = (0.5, 0.46, 0.5). The least direct gap is 0.91 eV, at a point near k = (0.14, 0, 0). Here k is in the reciprocal axes of the conventional cell."]}, "run_times": {"this_calculation": ["VASP, optB86b-vdW single point, 2 runs (16 atoms): 3.0 min (16 k-points, spin-polarised, light settings) and 3.1 min (96 k-points) on 32 vCPUs (AMD EPYC).", "The learned potential PET-OMat, finite-difference Hessian to precondition DFT's relaxation, 2 runs (16 atoms): 9 to 13 s each on 4 vCPUs (AMD EPYC).", "VASP, optB86b-vdW relaxation, 2 runs (16 atoms): 4.5 min (72 k-points, 3 steps) and 11 min (30 k-points, 6 steps) on 32 vCPUs (AMD EPYC).", "VASP, optB86b-vdW single point with band energies (16 atoms, 72 k-points, bands at 139 k-points): 7.5 min on 32 vCPUs (AMD EPYC).", "Together these used 15 vCPU-hours."]}}